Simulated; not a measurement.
{"formula": "Nb2PdSn", "space_group": "P4/mmm", "property": "relaxed structure and formation energy", "method": {"name": "r²SCAN", "program": "dft", "known_error": "On alloys and other crystals with few anions or none in our tests, it missed measured formation enthalpies by 0.05 eV per atom and volumes by 1.5% on average. Its competing phases and elements may have used any of our builds. Put on one zero, their energies agreed within 0.13 meV per atom in nine of ten, but about one magnetic run in fifty ended in another state."}, "notes": ["A learned potential took the relaxation's first steps, and DFT finished it. No distortion of lower symmetry was looked for, except any that an order of spins or orbitals brings, so the crystal may be unstable against one.", "The values with spin–orbit coupling rest on a further run, with no atom moved. All the others leave it out.", "The hull is built from a list of measured and predicted phases of these elements, in the same method. Most of those were relaxed by a learned potential and then loosely by DFT, which in a few left the potential's cell as it was.", "In our tests the cohesive energies of 22 transition metals missed by 0.4 eV per atom on average, and a compound carries its elements' errors in proportion.", "The states at the Fermi level are averaged over about 0.1 eV.", "The formation energy is relative to bcc Nb, fcc Pd (ferromagnetic in r²SCAN, unlike the real metal; the moments lower that metal by about 10 meV per Pd atom) and grey Sn.", "r²SCAN puts grey tin, the reference for Sn, about 0.1 eV per atom too far below white tin, the metal (against the real difference in Mehl et al., arXiv:2010.07168). So a metal's formation energy can be about 0.1 eV too high for each Sn atom, as our fit to measured intermetallics also finds, with a wide scatter. That changes its energy above the hull only where elemental Sn is a competing phase."], "caution": "Some of these results are doubtful; see the notes after them.", "values": {"formation_energy_eV_per_atom": -0.29, "energy_above_hull_meV_per_atom": 42, "cohesive_energy_eV_per_atom": 5.35, "band_gap_eV": 0.0, "states_at_fermi_level_per_eV_per_atom": 0.84, "unenhanced_sommerfeld_coefficient_mJ_per_K2_per_mol_of_atoms": 1.98, "density_g_per_cm3": 9.64, "volume_Å3_per_atom": 17.71, "magnetic_order": "none", "formation_energy_with_spin_orbit_eV_per_atom": -0.288, "band_gap_with_spin_orbit_eV": 0.0, "states_at_fermi_level_with_spin_orbit_per_eV_per_atom": 0.84, "dimensions_of_bonding": 3, "is_polar": false, "nearest_neighbours_Å": {"Nb–Nb": 2.8, "Pd–Sn": 2.8}, "neighbours": {"Nb": "4 Nb at 2.80 Å, 4 Pd at 3.00 Å and 4 Sn at 3.00 Å [cuboctahedron]", "Pd": "4 Sn at 2.80 Å and 8 Nb at 3.00 Å [cuboctahedron]", "Sn": "4 Pd at 2.80 Å and 8 Nb at 3.00 Å [cuboctahedron]"}, "shortest_distances_of_other_pairs_Å": {"Pd–Pd": 3.96, "Sn–Sn": 3.96}, "lowest_mixture_of_other_formulas": [{"formula": "Nb3Sn", "space_group": "Pm-3n", "share_of_atoms": 0.609, "formation_energy_eV_per_atom": -0.226, "structure_is_from": "the Materials Project"}, {"formula": "Pd5Sn3", "space_group": "C2/c", "share_of_atoms": 0.261, "formation_energy_eV_per_atom": -0.523, "structure_is_by_analogy": true}, {"formula": "NbPd2", "space_group": "Immm", "share_of_atoms": 0.13, "formation_energy_eV_per_atom": -0.436, "structure_is_from": "the Materials Project"}], "energy_above_that_mixture_meV_per_atom": 42}, "structure": {"cell": {"a": 3.96, "c": 4.515}, "sites": [["Nb", "2e", 0, 0.5, 0.5], ["Pd", "1a", 0, 0, 0], ["Sn", "1c", 0.5, 0.5, 0]], "relaxed_in": "r²SCAN", "before_relaxation": {"source": "a calculated one from the Alexandria database", "space_group": "P4/mmm", "cell": {"a": 3.992, "c": 4.527}, "sites": [["Nb", "2e", 0, 0.5, 0.5], ["Pd", "1a", 0, 0, 0], ["Sn", "1c", 0.5, 0.5, 0]]}}, "notes_on_the_results": {"notes": ["In a separate calculation of its elastic constants at 0 K, a strain lowered the structure's energy, so it came out mechanically unstable. These values are for it undistorted.", "Another structure of this formula, one from Alexandria in space group Immm, lies 27 meV per atom below the crystal. That structure has a formation energy of −0.316 eV per atom and 17.7 Å³ per atom, and is listed with 4 atoms in its primitive cell. On its own mesh of k-points, that structure's gap is zero in r²SCAN.", "No lower state came from starting with parallel or opposed spins."]}, "run_times": {"relaxation_and_ground_state": ["The learned potential PET-MAD, first guess at the structure, which DFT may not use (4 atoms): 14 s on 4 vCPUs (AMD EPYC).", "r²SCAN single point, 17 runs: from 6 s (4 atoms, 500 k-points, light settings) to 27 s (8 atoms, 256 k-points, spin-polarised, light settings) on 4 vCPUs (Intel Xeon), summing to 4.2 min.", "r²SCAN relaxation (4 atoms, 500 k-points, 5 steps): 9 s on 4 vCPUs (Intel Xeon).", "r²SCAN relaxation (4 atoms, 2,880 k-points, 5 steps): 15 s on 16 vCPUs (Intel Xeon).", "r²SCAN single point with band energies (4 atoms, 588 k-points, bands at 273 k-points): 19 s on 4 vCPUs (Intel Xeon).", "r²SCAN single point with density of states (4 atoms, 2,000 k-points): 16 s on 4 vCPUs (Intel Xeon).", "r²SCAN+SOC single point with density of states (4 atoms, 2,000 k-points): 42 s on 16 vCPUs (Intel Xeon).", "Together these used 36 vCPU-minutes."]}}